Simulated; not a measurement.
{"material": "amorphous SiO₂/largely crystalline HfO₂ with an oxide layer of 75% Ta and 25% Dy", "family": "dipole layers between amorphous silica and largely crystalline hafnia", "design": {"dopant": "Dy", "codopant": "Ta", "share": 75}, "added_cations_1e14_per_cm2": {"Dy": 1.81, "Ta": 5.44}, "method": "Learned potentials made this structure. NEP89 quenched the two films, and PET-MAD relaxed them, and then, with every mass set to 25 u, melted the middle of the stack at 5000 K, held it at 3200 K for 4.5 ps, cooled it to 1400 K in 9 ps and then to 100 K, and relaxed it. r²SCAN in our DFT code at 500 eV (PAW, Γ point, dipole correction) then relaxed it for up to 12 steps, towards 0.12 eV/Å. Atoms tagged 0 stayed where the potentials put them, and those tagged 2 moved as one body. The undoped stacks' and crystalline oxides' values were calculated beforehand in our DFT code, with the same PAW files. A threshold shift is the vacuum step of a blank, which is the same stack with a layer of HfO₂, less this stack's. The learned potential is poor for open 4f shells, so it melted Y in place of Dy, and only the DFT relaxation tells the two apart. There Dy is trivalent, with its 4f electrons held in the core, so their levels are left out of the gap.", "check_against_measurements": "This method missed its check: for six elements, differences between mean shifts were 0.32 V off, where 0.25 was allowed and predicting no change gives 0.44. That supports a large change's direction, and not its size. The other quantities are unchecked. Measured with Dy alone, in other stacks: about −0.25 V from a 1 nm cap, of which an unknown share reached the interface (Van Elshocht et al., Journal of Vacuum Science and Technology B 27, 209, 2009).", "limits": "There is no silicon channel, gate metal or fixed charge, and the layer was put at the interface by hand. The potentials have no explicit long-range electrostatics. PET-MAD's energies favour large dipoles more than r²SCAN's do, so it probably exaggerates differences between layers. The slab's free faces can set its gap. The melt's height is fixed by an assumed volume for each oxide, which the added thickness mostly repeats.", "note": "This is one small glass. Its step scatters from glass to glass by 0.6 to 1.2 V, depending on the layer, so only the mean of many is a prediction. A state's shares are as our DFT code divides it among the atoms, and another division would give other shares.", "caution": "Some of these results are doubtful; see the notes after them.", "zero_of_the_shifts": "The blank only adds HfO₂ to HfO₂, which should shift nothing, yet its vacuum step lies 0.26 ± 0.05 V from that of the stack with no layer, for an unknown cause. So the zero of these shifts is unsure by about that much, and those from the blank were mostly more negative than the measured ones. This layer's mean shift is negative from the blank and positive from the stack with no layer, so the calculation doesn't show which way it moves a threshold.", "threshold_shift_of_all_cells_V": {"mean": -0.129, "standard_error": 0.079, "cells": 127, "mean_from_the_stack_with_no_layer": 0.136}, "r2SCAN": {"vacuum_step_hafnia_less_silica_eV": -0.017, "slab_gap_eV": 3.458, "highest_filled_state_shares": {"Si": 0.0, "O": 0.96, "Hf": 0.04, "Ta": 0.0, "Dy": 0.0}, "lowest_empty_state_shares": {"Si": 0.0, "O": 0.39, "Hf": 0.18, "Ta": 0.43, "Dy": 0.0}, "threshold_shift_V": -2.004, "largest_force_left_eV_per_angstrom": 0.044, "dopants": {"Dy": {"effective_coordination_number": 5.28, "oxygen_bond_angstrom": 2.297, "share_of_its_oxygens_on_Si": 0.3, "share_of_its_oxygens_on_Hf": 0.4}, "Ta": {"effective_coordination_number": 5.12, "oxygen_bond_angstrom": 1.942, "share_of_its_oxygens_on_Si": 0.11, "share_of_its_oxygens_on_Hf": 0.75}}, "Si_O_Si_bridges": 45, "oxygens_on_one_Si": 6, "O_O_bonds": 0}, "structure_from_the_learned_potentials": {"cell_angstrom": [10.5, 10.5, 29.0], "elements": "Si O O Si O O Si O O O O O O O O O O O Si Si O Si O O O O Si Si O O Si O O Si Si O Si O Si Si O O O O Si Si O O O O O O O Si Si O O O Si Si Si O O Si O O O Si O O O Si O Hf Hf O Hf O O O Hf O O Hf O O O O O O Hf Hf Hf O O O O Hf O Hf Hf O O Hf Hf O O Hf O Hf Hf O Hf O Hf O Hf O O O O O Hf O O Hf O O O Hf O O O O O O O O O O O Hf O Hf Ta O O O O Ta O Ta O O Dy O Ta O Ta Dy O O O O O Ta O O O O", "tags": "11011001011100100110111101100100010001010000011110010010001101101000101011122212211221222112121122221112122112222112111122112212112121122122111211111111111111111111111111", "positions_angstrom": [[4.234, 9.656, 11.27], [3.455, 6.664, 9.561], [6.627, 9.704, 5.144], [6.189, 4.674, 11.337], [7.8, 7.234, 12.076], [6.718, 4.893, 7.338], [4.509, 2.993, 8.051], [5.924, 2.838, 8.808], [7.6, 8.615, 7.436], [1.052, 0.482, 12.835], [5.554, 6.196, 11.348], [7.708, 0.096, 9.51], [5.556, 5.339, 5.0], [1.045, 4.351, 5.661], [4.299, 9.944, 9.664], [8.348, 3.036, 8.001], [1.243, 9.675, 5.275], [7.192, 4.654, 10.0], [0.862, 4.949, 11.745], [0.204, 8.68, 6.051], [2.988, 8.582, 11.365], [8.417, 1.116, 10.596], [4.003, 0.405, 12.253], [9.909, 5.506, 12.113], [4.457, 6.346, 7.12], [5.028, 3.619, 11.575], [2.41, 7.315, 10.592], [7.862, 9.688, 6.221], [9.864, 2.401, 5.964], [0.747, 4.321, 10.27], [4.021, 10.445, 8.161], [7.293, 3.114, 5.553], [2.915, 6.08, 5.027], [0.42, 2.868, 9.592], [3.371, 5.82, 8.183], [4.822, 3.277, 6.471], [7.117, 3.914, 8.581], [9.393, 2.317, 9.971], [1.555, 5.878, 5.917], [6.407, 7.575, 11.288], [3.652, 4.265, 8.6], [3.831, 10.454, 5.04], [1.917, 5.953, 7.498], [3.85, 1.557, 8.25], [6.113, 4.17, 5.999], [0.61, 0.493, 11.297], [6.696, 8.043, 9.768], [7.346, 1.623, 11.734], [5.522, 8.818, 11.861], [1.891, 1.73, 5.893], [5.171, 9.845, 7.179], [1.265, 1.842, 10.57], [8.015, 0.734, 6.709], [0.844, 2.901, 6.398], [8.431, 5.862, 12.719], [9.223, 9.119, 5.543], [2.683, 10.059, 7.325], [0.941, 3.118, 8.011], [0.24, 8.733, 9.253], [7.768, 8.991, 9.04], [2.395, 0.167, 5.838], [1.949, 6.291, 11.845], [9.199, 8.5, 9.603], [8.362, 2.306, 6.53], [0.941, 9.92, 10.109], [4.749, 7.971, 5.121], [0.517, 7.113, 5.66], [4.431, 6.442, 5.506], [1.037, 7.435, 9.776], [0.293, 8.938, 7.658], [7.354, 4.65, 12.506], [5.069, 9.499, 5.58], [5.207, 7.333, 20.223], [1.072, 2.338, 19.779], [6.713, 9.07, 19.912], [3.787, 9.135, 22.18], [4.905, 7.386, 22.469], [6.27, 0.384, 23.941], [7.689, 7.283, 20.092], [3.786, 5.64, 22.18], [4.902, 0.385, 22.466], [0.614, 2.743, 15.457], [1.516, 5.911, 15.33], [7.568, 9.129, 23.57], [3.787, 2.137, 22.178], [10.249, 7.165, 20.296], [9.038, 5.632, 22.181], [6.314, 2.129, 21.983], [8.712, 0.379, 23.991], [7.844, 5.891, 18.047], [5.422, 4.318, 15.87], [2.32, 9.134, 23.573], [1.089, 5.73, 19.939], [3.463, 3.887, 23.993], [9.389, 7.222, 16.439], [7.917, 0.306, 20.026], [8.712, 3.878, 23.99], [4.902, 3.888, 22.466], [8.717, 7.381, 23.997], [7.565, 2.129, 23.567], [1.043, 7.86, 16.565], [3.011, 1.9, 19.12], [6.325, 6.023, 15.634], [2.317, 2.136, 23.568], [0.996, 0.826, 14.831], [1.021, 3.886, 23.942], [9.039, 9.129, 22.18], [9.422, 0.074, 18.401], [5.34, 9.198, 18.433], [10.156, 7.381, 22.472], [10.152, 3.881, 22.467], [1.068, 9.124, 21.989], [7.567, 5.63, 23.57], [5.328, 0.447, 20.281], [3.646, 7.962, 18.959], [3.469, 7.388, 23.999], [6.88, 2.005, 19.862], [8.108, 9.046, 18.313], [2.871, 7.517, 17.208], [2.885, 9.775, 19.149], [6.316, 9.127, 21.985], [6.275, 7.381, 23.943], [1.254, 4.264, 16.88], [0.576, 6.034, 17.948], [6.271, 3.884, 23.941], [2.317, 5.636, 23.572], [0.033, 0.68, 19.968], [1.064, 2.129, 21.985], [5.346, 4.937, 17.981], [6.55, 5.578, 19.757], [6.315, 5.631, 21.984], [8.475, 1.897, 14.662], [1.065, 5.63, 21.987], [7.397, 3.748, 16.181], [2.215, 4.246, 18.9], [3.463, 0.387, 23.991], [9.037, 2.128, 22.177], [3.439, 3.81, 16.713], [1.026, 7.38, 23.948], [1.021, 0.386, 23.942], [0.162, 8.881, 18.033], [9.187, 7.36, 18.6], [2.603, 6.878, 20.131], [10.153, 0.38, 22.467], [8.19, 5.731, 16.1], [2.877, 1.322, 14.582], [6.178, 0.061, 14.174], [5.41, 2.173, 18.342], [7.481, 3.864, 20.027], [2.7, 5.986, 13.88], [3.406, 7.631, 14.062], [4.057, 3.613, 18.641], [4.809, 4.085, 20.311], [0.291, 2.754, 17.93], [3.965, 9.911, 14.672], [0.053, 3.934, 20.399], [6.935, 1.603, 13.649], [4.057, 4.818, 14.263], [4.24, 0.384, 18.503], [3.609, 2.634, 12.911], [8.683, 6.001, 14.271], [9.696, 4.462, 16.396], [8.266, 1.842, 17.987], [9.502, 0.307, 11.466], [9.965, 0.68, 16.452], [9.172, 2.552, 16.443], [5.602, 2.762, 14.28], [1.759, 4.157, 12.846], [4.133, 0.202, 16.682], [1.556, 9.457, 15.406]]}, "structure_after_r2SCAN": {"cell_angstrom": [10.5, 10.5, 29.0], "elements": "Si O O Si O O Si O O O O O O O O O O O Si Si O Si O O O O Si Si O O Si O O Si Si O Si O Si Si O O O O Si Si O O O O O O O Si Si O O O Si Si Si O O Si O O O Si O O O Si O Hf Hf O Hf O O O Hf O O Hf O O O O O O Hf Hf Hf O O O O Hf O Hf Hf O O Hf Hf O O Hf O Hf Hf O Hf O Hf O Hf O O O O O Hf O O Hf O O O Hf O O O O O O O O O O O Hf O Hf Ta O O O O Ta O Ta O O Dy O Ta O Ta Dy O O O O O Ta O O O O", "tags": "11011001011100100110111101100100010001010000011110010010001101101000101011122212211221222112121122221112122112222112111122112212112121122122111211111111111111111111111111", "positions_angstrom": [[4.337, 9.606, 11.23], [3.521, 6.689, 9.533], [6.627, 9.704, 5.144], [6.33, 4.62, 11.354], [7.927, 7.176, 11.998], [6.718, 4.893, 7.338], [4.509, 2.993, 8.051], [5.922, 2.849, 8.803], [7.6, 8.615, 7.436], [1.295, 0.344, 12.71], [5.642, 6.122, 11.384], [7.829, 0.024, 9.49], [5.556, 5.339, 5.0], [1.045, 4.351, 5.661], [4.352, 9.903, 9.628], [8.348, 3.036, 8.001], [1.243, 9.675, 5.275], [7.279, 4.649, 9.984], [1.045, 4.876, 11.699], [0.204, 8.68, 6.051], [3.047, 8.585, 11.344], [8.552, 1.055, 10.554], [4.22, 0.372, 12.186], [10.061, 5.421, 11.944], [4.457, 6.346, 7.12], [5.209, 3.526, 11.529], [2.477, 7.311, 10.58], [7.862, 9.688, 6.221], [9.864, 2.401, 5.964], [0.937, 4.247, 10.228], [4.021, 10.445, 8.161], [7.293, 3.114, 5.553], [2.915, 6.08, 5.027], [0.522, 2.818, 9.581], [3.371, 5.82, 8.183], [4.822, 3.277, 6.471], [7.117, 3.914, 8.581], [9.5, 2.261, 9.916], [1.555, 5.878, 5.917], [6.496, 7.497, 11.271], [3.652, 4.265, 8.6], [3.831, 10.454, 5.04], [1.917, 5.953, 7.498], [3.85, 1.557, 8.25], [6.113, 4.17, 5.999], [0.748, 0.42, 11.222], [6.741, 7.97, 9.743], [7.476, 1.571, 11.657], [5.599, 8.735, 11.823], [1.891, 1.73, 5.893], [5.171, 9.845, 7.179], [1.381, 1.761, 10.489], [8.015, 0.734, 6.709], [0.844, 2.901, 6.398], [8.626, 5.824, 12.618], [9.223, 9.119, 5.543], [2.683, 10.059, 7.325], [0.941, 3.118, 8.011], [0.272, 8.655, 9.237], [7.82, 8.923, 9.037], [2.395, 0.167, 5.838], [2.098, 6.235, 11.792], [9.24, 8.38, 9.585], [8.362, 2.306, 6.53], [1.004, 9.859, 10.017], [4.749, 7.971, 5.121], [0.517, 7.113, 5.66], [4.431, 6.442, 5.506], [1.092, 7.38, 9.774], [0.293, 8.938, 7.658], [7.526, 4.618, 12.486], [5.069, 9.499, 5.58], [5.746, 7.194, 20.006], [1.562, 2.174, 19.597], [7.222, 8.901, 19.707], [4.344, 8.982, 21.97], [5.461, 7.234, 22.259], [6.826, 0.231, 23.731], [8.222, 7.123, 19.919], [4.342, 5.487, 21.97], [5.459, 0.233, 22.256], [0.967, 2.592, 15.262], [1.901, 5.764, 15.174], [8.125, 8.976, 23.359], [4.344, 1.985, 21.968], [10.802, 7.023, 20.084], [9.594, 5.48, 21.97], [6.87, 1.977, 21.772], [9.269, 0.227, 23.781], [8.276, 5.766, 17.861], [5.808, 4.202, 15.705], [2.876, 8.981, 23.363], [1.598, 5.561, 19.743], [4.02, 3.735, 23.782], [9.852, 7.044, 16.278], [8.41, 0.16, 19.821], [9.269, 3.725, 23.78], [5.459, 3.736, 22.256], [9.274, 7.229, 23.787], [8.121, 1.976, 23.357], [1.491, 7.682, 16.371], [3.488, 1.708, 18.935], [6.725, 5.893, 15.472], [2.873, 1.983, 23.358], [1.313, 0.642, 14.705], [1.577, 3.733, 23.732], [9.596, 8.976, 21.97], [9.892, -0.078, 18.228], [5.856, 9.046, 18.208], [10.713, 7.228, 22.262], [10.709, 3.728, 22.257], [1.624, 8.972, 21.779], [8.124, 5.477, 23.359], [5.837, 0.295, 20.066], [4.19, 7.768, 18.686], [4.025, 7.235, 23.789], [7.363, 1.859, 19.639], [8.6, 8.883, 18.127], [3.355, 7.409, 16.939], [3.394, 9.547, 18.976], [6.872, 8.975, 21.775], [6.832, 7.229, 23.733], [1.674, 4.076, 16.72], [1.053, 5.836, 17.754], [6.827, 3.731, 23.731], [2.873, 5.484, 23.362], [0.526, 0.518, 19.772], [1.62, 1.977, 21.774], [5.763, 4.808, 17.793], [7.043, 5.429, 19.571], [6.872, 5.478, 21.774], [8.803, 1.691, 14.524], [1.622, 5.477, 21.777], [7.796, 3.62, 15.977], [2.662, 4.013, 18.729], [4.02, 0.234, 23.781], [9.593, 1.976, 21.967], [3.853, 3.668, 16.541], [1.582, 7.228, 23.738], [1.578, 0.233, 23.732], [0.634, 8.727, 17.833], [9.685, 7.204, 18.424], [3.21, 6.575, 19.799], [10.71, 0.227, 22.257], [8.599, 5.588, 15.944], [3.184, 1.142, 14.51], [6.481, -0.134, 14.054], [5.863, 2.018, 18.12], [7.976, 3.714, 19.789], [3.046, 5.848, 13.715], [3.766, 7.478, 13.895], [4.519, 3.442, 18.465], [5.324, 3.903, 20.109], [0.727, 2.572, 17.744], [4.281, 9.725, 14.557], [0.548, 3.775, 20.196], [7.21, 1.427, 13.581], [4.387, 4.656, 14.11], [4.716, 0.201, 18.33], [3.855, 2.529, 12.911], [9.044, 6.005, 14.124], [10.096, 4.307, 16.218], [8.692, 1.7, 17.802], [9.641, 0.267, 11.443], [10.365, 0.518, 16.276], [9.558, 2.412, 16.253], [5.883, 2.58, 14.201], [1.988, 4.067, 12.745], [4.553, 0.038, 16.513], [1.935, 9.265, 15.189]]}, "notes_on_the_results": {"known_limit": "Where our DFT code holds a lanthanide's 4f shell in the core, it uses pslibrary's PAW files with an added f projector. That projector was set by agreement with VASP, so a repeat in VASP isn't wholly independent. "}, "run_times": ["melt and quench of 2 cells with the learned potential PET-MAD, 64 runs (170 atoms): 2,599 to 6,915 s each on 4 vCPUs (AMD EPYC, Intel Xeon).", "r²SCAN relaxation in our DFT code, 128 runs (170 atoms): 125 to 1,267 s each on 16 vCPUs (AMD EPYC, Intel Xeon).", "HSE06 single point in our DFT code, 4 runs (170 atoms): 543 to 1,200 s each on 16 vCPUs (AMD EPYC, Intel Xeon)."]}